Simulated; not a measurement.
{"formula": "Th", "space_group": "Fm-3m", "property": "Bader charges", "method": {"name": "r²SCAN, with Bader's analysis of the density", "program": "our DFT code", "known_error": "In our tests on over 100 crystals, our DFT code's and VASP's mean charges of an element differed by 0.01 e in the median, and by about 0.3 e at most, in perchlorates, where our DFT code's match a calculation with all the electrons."}, "notes": ["A Bader charge is not an oxidation state: in a salt it's usually smaller, and in an alloy it also counts how the atoms share the space.", "Our own script averages the atoms' charges, and gives any maximum of the density on a bond between two like atoms of a non-metal or metalloid to those atoms.", "Electrons between the atoms, as in an electride, count as an atom's unless the density has a maximum there.", "The values leave out spin–orbit coupling."], "values": {"mean_charges_e": {"Th": 0.0}, "mean_basin_volumes_Å3": {"Th": 32.0}}, "structure": {"cell": {"a": 5.04}, "sites": [["Th", "4a", 0, 0, 0]], "relaxed_in": "r²SCAN", "starting_structure": "a measured one from the Crystallography Open Database"}, "ground_state": {"method": "r²SCAN", "program": "our DFT code", "energy_above_hull_meV_per_atom": 0, "magnetic_order": "none"}, "run_times": {"this_property": ["Our DFT code, r²SCAN single point with Bader charges (1 atom, 19×19×19 k-mesh): 2 s on 4 vCPUs (AMD EPYC)."]}}